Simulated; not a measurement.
{"fragment": "CH2C(O)CC(C)O", "formula": "C5H2O2", "face": "Mo(110)", "about": "Part of a network of reactions for the thermal atomic layer deposition of Mo on itself. The slab was cut from the crystal at rev-vdW-DF2's lattice (a = 3.149 Å), and is 6.7 Å thick, with its lowest 50% of atoms held. In rev-vdW-DF2's tests of this slab with Cl, CO and an adatom, a finer k-mesh than the energies' moved an energy of adsorption by up to 0.03 eV (1.5%), a wider cell (where the site was the same) by 0.02 eV (0.8%), and more held layers by 0.02 eV (0.9%), where the percentages are of those energies' mean size. ", "method": "Plane-wave PAW DFT. rev-vdW-DF2 made the structures and vibrations, from starts that learned potentials proposed, and r²SCAN+rVV10, optB88-vdW and RPBE are single points on those structures. optB88-vdW is close kin to rev-vdW-DF2, so their agreement shows little, and RPBE has no dispersion, so it binds large fragments too weakly. A star marks what is adsorbed. Each fragment is alone in its cell on a clean face, where a film that grows is crowded and rough. Energies are electronic, with no zero-point energy unless they say so. The slab is Mo64, with its lowest 32 atoms held, in a cell of 1.12 nm² by 22.5 Å, with a dipole correction. Its k-mesh is 2×2 shifted for structures and 3×3 for energies, which are extrapolated from a Gaussian smearing of 0.2 eV. Each energy had a search for lower electronic states. rev-vdW-DF2's also tested for a magnet, and the other methods have spin only where it found one. Free molecules and solids were relaxed in rev-vdW-DF2 too, in cells and meshes of their own, and each method has one cutoff for them and the slab. Atoms count as bonded within 1.22 times the sum of their covalent radii plus 0.1 Å, and hollows of different stacking aren't told apart. Wavenumbers are with the slab held still, so by the reduced mass the stretch of a bond to one of its atoms is too low, by up to about half where that atom is much the lighter.", "search": "The learned potential PET-MAD relaxed 112 starts, which were made by docking it at random sites. It then tried 96 changes to the lowest. Another learned potential relaxed 144 more starts. DFT relaxed 5 of the proposed structures.", "known_errors": ["Against 9 binding energies of H, O and small molecules on Ru, Rh and Ir, derived from measurements, the mean absolute error was 0.33 eV (29% of the mean size) in rev-vdW-DF2, 0.49 (43%) in r²SCAN+rVV10, 0.33 (29%) in optB88-vdW and 0.29 (25%) in RPBE. In rev-vdW-DF2, all of them were too strong. RPBE's error is mostly that of NH₃ and two alkanes, which it binds too weakly or not at all. In rev-vdW-DF2, 7 differences between them of over 0.2 eV (0.61 on average) were 25% off, and 100% had the right sign. So rev-vdW-DF2 missed our pass mark (0.2 eV and 25%, with differences under 50% off and 85% right in sign). Trends between faces are barely tested. No measured case had a halogen, a precursor or a large ligand, or was on Mo or a compound.", "A random 75 early fragments were searched again, about three times as hard and from another seed. In rev-vdW-DF2 that found a state over 0.1 eV lower (3% of a mean formation energy) in 6 of them, by at most 0.8 eV. The larger ones among them had had about 50 to 65 starts on PET-MAD, where later ones have 112."], "first_starts_that_became_something_else_on_PET-MAD": {"CH2C(O)CCC* + O*": 5, "cyclo[C(C(C)(O))C(O)CH2]*": 3, "CH2C(O)C(C)CO*": 2, "cyclo[C(O)CC(O)CCH2]*": 1, "others": 2}, "formation_energy_eV": {"reaction": "5 CH4(g) + 2 H2O(g) → CH2C(O)CC(C)O* + 11 H2(g)", "rev-vdW-DF2": 4.46, "r²SCAN+rVV10": 4.97, "optB88-vdW": 4.47, "RPBE": 6.98, "range": "2.52 eV, 48% of their mean size (0.51 eV without RPBE)", "signs": "agree"}, "in_rev-vdW-DF2": {"bonded": "C to 3 Mo; C to 2 Mo (×3); O to 2 Mo; C to 1 Mo; O to 3 Mo", "bonds_to_the_slab_Å": {"C1–Mo(s)": [2.06, 2.19, 2.29], "C2–Mo(s)": [2.28, 2.53], "O3–Mo(s)": [2.13, 2.2], "C4–Mo(s)": [2.19, 2.24], "C5–Mo(s)": [2.34, 2.55], "C6–Mo(s)": [2.32], "O9–Mo(s)": [2.17, 2.25, 2.38]}, "own_bonds_Å": {"C1–C2": 1.44, "C2–O3": 1.4, "C2–C4": 1.45, "C4–C5": 1.43, "C5–C6": 1.44, "C6–H7": 1.1, "C6–H8": 1.1, "C5–O9": 1.41}, "bader_charge_e": -2.8, "bader_charges_e": {"C1": -0.8, "C2": 0.39, "O3": -1.06, "C4": -0.41, "C5": 0.32, "C6": -0.24, "H7": 0.06, "H8": 0.05, "O9": -1.11}, "work_function_eV": {"clean": 4.84, "with_it": 4.76}, "d_band_centre_of_the_bonded_atoms_when_clean_eV": -0.21, "largest_move_of_a_slab_atom_Å": 0.21, "wavenumbers_cm-1": "91 156 251 274 298 313 378 408 428 456 485 537 547 624 642 648 821 860 883 943 1082 1109 1207 1340 1396 2991 3071", "poses_and_their_eV_above_it_on_the_structures_mesh": [["C to 3 Mo; C to 2 Mo (×3); O to 2 Mo; C to 1 Mo; O to 3 Mo", 0.0], ["C to 3 Mo (×3); O to 2 Mo (×2); C to 1 Mo (×2)", 0.18], ["C to 3 Mo; C to 2 Mo (×3); O to 1 Mo; C to 1 Mo; O to 2 Mo", 0.26], ["C to 3 Mo (×3); O to 2 Mo (×2); C to 2 Mo; C to 1 Mo", 0.39], ["C to 3 Mo; C to 2 Mo; C to 1 Mo (×2); O to 2 Mo", 0.39]], "structure_Å": "C1 0.00 0.00 1.39; C2 -0.18 1.36 1.82; O3 0.97 2.14 1.74; C4 -1.42 2.10 1.73; C5 -2.74 1.57 1.90; C6 -3.31 0.30 2.25; H7 -4.24 0.33 2.83; H8 -2.61 -0.48 2.57; O9 -3.71 2.53 1.54; Mo(s) -0.31 -1.60 0.13; Mo(s) -1.31 0.91 -0.11; Mo(s) 1.63 0.95 0.09; Mo(s) 0.55 3.54 0.09; Mo(s) -2.08 3.57 0.17; Mo(s) -4.03 0.81 0.11; Mo(s) -4.91 3.51 0.03"}, "run_times": ["a search for a fragment's poses with the learned potential PET-MAD (73 atoms): 659 s on 16 vCPUs (Intel Xeon).", "relaxations with a learned potential, and not DFT (73 atoms): 22 s on one shared H100.", "rev-vdW-DF2 relaxation of a slab, 6 runs (64 to 73 atoms): 29 to 413 s each on 16 vCPUs (AMD EPYC, Intel Xeon).", "rev-vdW-DF2 single point on a slab, with a search for lower electronic states, 3 runs (64 to 73 atoms): 19 to 280 s each on 16 vCPUs (AMD EPYC).", "r²SCAN+rVV10 single point on a slab, with a search for lower electronic states, 2 runs (64 to 73 atoms): 123 to 305 s each on 16 vCPUs (AMD EPYC).", "optB88-vdW single point on a slab, with a search for lower electronic states, 2 runs (64 to 73 atoms): 37 to 49 s each on 16 vCPUs (AMD EPYC).", "RPBE single point on a slab, with a search for lower electronic states, 2 runs (64 to 73 atoms): 32 to 45 s each on 16 vCPUs (AMD EPYC).", "rev-vdW-DF2 force constants of an adsorbate by finite differences in the DFT code, 2 runs (73 atoms): 403 to 511 s each on 16 vCPUs (AMD EPYC, Intel Xeon)."]}